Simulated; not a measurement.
{"fragment": "PFO", "formula": "POF", "face": "Rh(100)", "about": "Part of a network of reactions for the thermal atomic layer deposition of Rh on itself. The slab was cut from the crystal at rev-vdW-DF2's lattice (a = 3.811 Å), and is 7.6 Å thick, with its lowest 60% of atoms held. In rev-vdW-DF2 its surface energy is 14% above that of the lowest face that was tried, (111). In rev-vdW-DF2's tests of this slab with Cl, CO and an adatom, a finer k-mesh than the energies' moved an energy of adsorption by up to 0.01 eV (0.6%), a wider cell (where the site was the same) by 0.007 eV (0.4%), and more held layers by 0.02 eV (1.1%), where the percentages are of those energies' mean size.", "method": "Plane-wave PAW DFT. rev-vdW-DF2 made the structures and vibrations, from starts that learned potentials proposed, and r²SCAN+rVV10, optB88-vdW and RPBE are single points on those structures. optB88-vdW is close kin to rev-vdW-DF2, so their agreement shows little, and RPBE has no dispersion, so it binds large fragments too weakly. A star marks what is adsorbed. Each fragment is alone in its cell on a clean face, where a film that grows is crowded and rough. Energies are electronic, with no zero-point energy unless they say so. The slab is Rh80, with its lowest 48 atoms held, in a cell of 1.16 nm² by 25 Å, with a dipole correction. Its k-mesh is 2×2 shifted for structures and 3×3 for energies, which are extrapolated from a Gaussian smearing of 0.2 eV. Each energy had a search for lower electronic states. rev-vdW-DF2's also tested for a magnet, and the other methods have spin only where it found one. Free molecules and solids were relaxed in rev-vdW-DF2 too, in cells and meshes of their own, and each method has one cutoff for them and the slab. Atoms count as bonded within 1.22 times the sum of their covalent radii plus 0.1 Å, and hollows of different stacking aren't told apart. Wavenumbers are with the slab held still, so by the reduced mass the stretch of a bond to one of its atoms is too low, by up to about half where that atom is much the lighter.", "search": "The learned potential PET-MAD relaxed 112 starts, which were made by docking it at random sites. It then tried 64 changes to the lowest. Another learned potential relaxed 144 more starts. DFT relaxed 2 of the proposed structures.", "known_errors": ["Against 9 binding energies of H, O and small molecules on Ru, Rh and Ir, derived from measurements, the mean absolute error was 0.33 eV (29% of the mean size) in rev-vdW-DF2, 0.49 (43%) in r²SCAN+rVV10, 0.33 (29%) in optB88-vdW and 0.29 (25%) in RPBE. In rev-vdW-DF2, all of them were too strong. RPBE's error is mostly that of NH₃ and two alkanes, which it binds too weakly or not at all. In rev-vdW-DF2, 7 differences between them of over 0.2 eV (0.61 on average) were 25% off, and 100% had the right sign. So rev-vdW-DF2 missed our pass mark (0.2 eV and 25%, with differences under 50% off and 85% right in sign). Trends between faces are barely tested. No measured case had a halogen, a precursor or a large ligand, or was on Mo or a compound.", "A random 75 early fragments were searched again, about three times as hard and from another seed. In rev-vdW-DF2 that found a state over 0.1 eV lower (3% of a mean formation energy) in 6 of them, by at most 0.8 eV. The larger ones among them had had about 50 to 65 starts on PET-MAD, where later ones have 112."], "first_starts_that_became_something_else_on_PET-MAD": {"PO* + F*": 6}, "formation_energy_eV": {"reaction": "H2O(g) + PH3(g) + HF(g) → PFO* + 3 H2(g)", "rev-vdW-DF2": -2.94, "r²SCAN+rVV10": -3.33, "optB88-vdW": -2.98, "RPBE": -1.93, "range": "1.40 eV, 50% of their mean size (0.39 eV without RPBE)", "signs": "agree"}, "in_rev-vdW-DF2": {"bonded": "O to 2 Rh; P to 4 Rh", "bonds_to_the_slab_Å": {"O1–Rh(s)": [2.2, 2.2], "P2–Rh(s)": [2.22, 2.22, 2.84, 2.84]}, "own_bonds_Å": {"O1–P2": 1.6, "P2–F3": 1.59}, "bader_charge_e": -0.26, "bader_charges_e": {"O1": -1.24, "P2": 1.76, "F3": -0.79}, "work_function_eV": {"clean": 5.37, "with_it": 5.57}, "d_band_centre_of_the_bonded_atoms_when_clean_eV": -1.69, "largest_move_of_a_slab_atom_Å": 0.11, "wavenumbers_cm-1": "107 121 185 233 271 311 449 797 835", "poses_and_their_eV_above_it_on_the_structures_mesh": [["O to 2 Rh; P to 4 Rh", 0.0], ["O to 1 Rh; P to 4 Rh", 0.4]], "structure_Å": "O1 0.00 0.00 1.71; P2 1.59 0.00 1.60; F3 2.04 0.00 3.12; Rh(s) -0.34 -1.42 0.07; Rh(s) -0.34 1.42 0.07; Rh(s) 2.42 -1.40 0.08; Rh(s) 2.42 1.40 0.09"}, "run_times": ["a search for a fragment's poses with the learned potential PET-MAD (83 atoms): 439 s on 16 vCPUs (AMD EPYC).", "relaxations with a learned potential, and not DFT (83 atoms): 14 s on one shared H100.", "rev-vdW-DF2 relaxation of a slab, 3 runs (80 to 83 atoms): 67 to 228 s each on 16 vCPUs (AMD EPYC, Intel Xeon).", "rev-vdW-DF2 single point on a slab, with a search for lower electronic states, 3 runs (80 to 83 atoms): 36 to 785 s each on 16 vCPUs (AMD EPYC, Intel Xeon).", "r²SCAN+rVV10 single point on a slab, with a search for lower electronic states, 2 runs (80 to 83 atoms): 157 to 225 s each on 16 vCPUs (AMD EPYC).", "optB88-vdW single point on a slab, with a search for lower electronic states, 2 runs (80 to 83 atoms): 82 to 129 s each on 16 vCPUs (AMD EPYC, Intel Xeon).", "RPBE single point on a slab, with a search for lower electronic states, 2 runs (80 to 83 atoms): 94 to 153 s each on 16 vCPUs (Intel Xeon).", "rev-vdW-DF2 force constants of an adsorbate by finite differences in the DFT code (83 atoms): 394 s on 16 vCPUs (AMD EPYC)."]}